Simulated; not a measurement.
{"formula": "CoCrO4", "space_group": "Cmcm", "property": "surface energy and band edges", "of": {"face": "(1 1 2)", "termination": "O, with O at 1.02 Å beneath it as cut"}, "method": {"name": "r²SCAN+U (U = 2.3 eV on Co and 1 eV on Cr) on a slab, with HSE06 for the band edges that are marked so", "program": "dft", "known_error": "Magnets with a gap are untested, and on ten faces of other crystals ionisation energies were on average 0.8 eV too low in r²SCAN and 0.4 eV off in HSE06, and up to 1.7 and 1.1 too low. No slab in those tests had a U."}, "notes": ["The slab was started in the crystal's magnetic order, and no other was tried at the face.", "The band edges are the crystal's own, and leave out the face's states in the gap.", "The moments are sizes, for each element's outermost atoms, however deep those lie. Each is within a sphere whose radius is about 0.4 of its atom's shortest bond, so a change in that bond at the face changes the value by that alone.", "The cut isn't flat, but goes round some atoms.", "The cut breaks 10.9 Co–O (2.04 to 2.09 Å) bonds per nm², for the two new faces together.", "The slab is bare and stoichiometric. A learned potential (PET-OMat) chose its cut and starting positions, from which r²SCAN+U relaxed it, with its middle held. A reconstruction may have been missed.", "The remaining notes are on the crystal's structure and ground state.", "In our tests on oxides, the gap in r²SCAN with a U missed measured ones by 0.5 eV on average, and was about as often too wide as too narrow.", "r²SCAN+U can choose the wrong magnetic order, or give one to a crystal that really has none."], "caution": "Some of these results are doubtful; see the notes after them.", "values": {"surface_energy_J_per_m2": 0.54, "ionisation_energy_eV": 7.64, "electron_affinity_eV": 5.87, "ionisation_energy_hse06_eV": 8.14, "electron_affinity_hse06_eV": 5.53, "gap_at_face_eV": 1.67, "filled_surface_states_above_valence_top_eV": 0.1, "tensile_surface_stress_averaged_over_directions_N_per_m": 0.3, "outer_atoms_move_out_from_slab_middle_A": {"O": 0.21}, "moment_within_spheres_of_topmost_atoms_μB": {"Co": 2.5}, "their_moment_within_spheres_in_the_crystal_μB": {"Co": 2.58}}, "structure": {"cell": {"a": 5.504, "b": 8.242, "c": 6.291}, "sites": [["Co", "4a", 0, 0, 0], ["Cr", "4c", 0, 0.359, 0.25], ["O", "8f", 0, 0.2455, 0.0418], ["O", "8g", 0.2527, 0.4753, 0.25]], "relaxed_in": "r²SCAN+U (U = 2.3 eV on Co and 1 eV on Cr)", "starting_structure": "a measured one from the Crystallography Open Database", "slab": {"atoms": 72, "thickness_A": 15.6, "surface_cell": {"a": 4.95, "b": 11.17, "gamma": 84.1}}}, "ground_state": {"method": "r²SCAN+U", "program": "dft", "energy_above_hull_meV_per_atom": 0, "magnetic_order": "antiferromagnetic"}, "notes_on_the_results": {"notes": ["In HSE06 the crystal and the slab may have their open shells in different states, so its band edges are less sure.", "In the slab's middle, the orbitals that have a U started from the crystal's own filling. Near its faces they went on from a thinner slab's, which had started from that too. The free atoms were slightly shaken. Some or all of the outer Co ions ended in another filling than the crystal's. The outer ions' other fillings weren't searched, and one may lie lower.", "Another cut of this face gives 0.57 J/m²."]}, "run_times": {"this_property": ["The learned potential PET-OMat, first guess at the structure, which DFT may not use (24 atoms): 9 s on 4 vCPUs (AMD EPYC).", "The learned potential PET-OMat, screening and relaxations of candidate slabs, 4 runs: from 2.1 min (at most 96 atoms, 1 face) to 8.2 min (at most 200 atoms, 5 faces) on 16 vCPUs (AMD EPYC), summing to 18 min.", "r²SCAN+U relaxation in a fixed cell, 11 runs (spin-polarised): from 45 s (24 atoms, 40 k-points, 6 steps) to 12 min (168 atoms, 4 k-points, cell with vacuum, 6 steps) on 16 vCPUs (AMD EPYC), summing to 42 min.", "r²SCAN+U single point, 15 runs (spin-polarised): from 14 s (24 atoms, 40 k-points) to 4.2 min (168 atoms, 4 k-points, cell with vacuum) on 16 vCPUs (AMD EPYC), summing to 21 min.", "r²SCAN+U single point with band energies, 4 runs (spin-polarised, cell with vacuum): from 3.5 min (72 atoms, 10 k-points, bands at 22 k-points) to 11 min (168 atoms, 4 k-points, bands at 14 k-points) on 16 vCPUs (AMD EPYC), summing to 23 min.", "r²SCAN+U single point with band energies (24 atoms, 30 k-points, bands at 1 k-point, spin-polarised): 24 s on 4 vCPUs (AMD EPYC).", "HSE06 single point with band energies (24 atoms, 30 k-points, bands at 2 k-points, spin-polarised): 2.9 min on 16 vCPUs (AMD EPYC).", "HSE06 single point, with its SCF unconverged (120 atoms, 4 k-points, spin-polarised, cell with vacuum): 70 min on 32 vCPUs (Intel Xeon).", "HSE06 single point, with its SCF unconverged (48 atoms, 6 k-points, spin-polarised, cell with vacuum): 8.8 min on 16 vCPUs (AMD EPYC).", "HSE06 single point, out of memory (120 atoms, 4 k-points, spin-polarised, cell with vacuum): 96 s on 16 vCPUs (AMD EPYC).", "HSE06 single point, 3 runs (48 atoms, 6 k-points, spin-polarised, cell with vacuum): 90 min to 5.2 h each on 16 vCPUs (AMD EPYC), summing to 11 h.", "Together these used 240 vCPU-hours.", "These runs were for 4 cuts of its faces together."]}}